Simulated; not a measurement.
{"formula": "Ca2Os2O7", "space_group": "C2", "property": "Bader charges", "method": {"name": "r²SCAN, with Bader's analysis of the density", "program": "our DFT code", "known_error": "In our tests on over 100 crystals, our DFT code's and VASP's mean charges of an element differed by 0.01 e in the median, and by about 0.3 e at most, in perchlorates, where our DFT code's match a calculation with all the electrons."}, "notes": ["Sites are numbered by element in the order of the structure's list, and are given only where an element's atoms differ by 0.05 e or more.", "A Bader charge is not an oxidation state: in a salt it's usually smaller, and in an alloy it also counts how the atoms share the space.", "Our own script averages the atoms' charges, and gives any maximum of the density on a bond between two like atoms of a non-metal or metalloid to those atoms.", "The values leave out spin–orbit coupling.", "The remaining notes are on the crystal's structure and ground state.", "The crystal's structure is within 0.1 Å of space group Imm2.", "With spin–orbit coupling a gap in r²SCAN is usually too narrow, so it needn't be nearer the real one than the gap without.", "The magnetic orders were compared without spin–orbit coupling, which is strong on Os, and can change which is lowest.", "r²SCAN can choose the wrong magnetic order, or give one to a crystal that really has none."], "caution": "The crystal's structure or ground state is in some doubt; see the notes after the results.", "structure": {"cell": {"a": 12.431, "b": 7.416, "c": 7.187, "beta": 125.29}, "sites": [["Ca", "4c", 0.0008, 0, 0.2507], ["Ca", "4c", 0.2438, 0.7579, 0.7431], ["Os", "4c", 0.0001, 0.5138, 0.7504], ["Os", "4c", 0.2492, 0.7648, 0.2489], ["O", "2a", 0, 0.439, 0], ["O", "2b", 0, 0.6161, 0.5], ["O", "4c", 0.131, 0.7012, 0.9265], ["O", "4c", 0.1311, 0.7059, 0.3407], ["O", "4c", 0.1316, 0.3343, 0.8296], ["O", "4c", 0.1344, 0.3369, 0.4338], ["O", "4c", 0.1516, 0.9955, 0.1505], ["O", "4c", 0.1575, 0.034, 0.6563]], "relaxed_in": "r²SCAN", "starting_structure": "a measured one from the Crystallography Open Database"}, "values": {"mean_charges_e": {"Ca": 1.62, "Os": 2.4, "O": -1.15}, "charges_of_unlike_sites_e": {"O1": -1.04, "O2": -1.13, "O3": -1.12, "O4": -1.14, "O5": -1.09, "O6": -1.1, "O7": -1.27, "O8": -1.25}, "mean_basin_volumes_Å3": {"Ca": 12.0, "Os": 10.7, "O": 12.8}}, "ground_state": {"method": "r²SCAN", "program": "our DFT code", "energy_above_hull_meV_per_atom": 0, "magnetic_order": "antiferromagnetic"}, "notes_on_the_results": {"notes": ["The remaining notes are on the crystal's structure and ground state.", "The crystal's relaxation began in space group Imma with 22 atoms in the primitive cell, and didn't keep that symmetry.", "Against the structure on which the magnetic orders were first compared, the lowest one's relaxation shifts atoms by up to 0.14 Å.", "Without a U, the gap in r²SCAN of a compound with moments on an open d shell can be several times too narrow."]}, "run_times": {"this_property": ["Our DFT code, r²SCAN single point with Bader charges (44 atoms, 96 k-points, spin-polarised): 3.5 min on 16 vCPUs (AMD EPYC)."]}}